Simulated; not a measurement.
{"formula": "Na3Tb2BiS6", "space_group": "C2/m", "property": "relaxed structure and formation energy", "method": {"name": "r²SCAN", "program": "Our DFT code, and our DFT code for spin–orbit coupling", "known_error": "On compounds of trivalent lanthanides with 4f in the core in our tests, it missed measured volumes by 1.5% and five formation enthalpies by 0.1 eV per atom on average. Its competing phases and elements may have used any of our builds. Put on one zero, their energies agreed within 0.13 meV per atom in nine of ten, but about one magnetic run in fifty ended in another state."}, "notes": ["A learned potential took the relaxation's first steps, and DFT finished it. No distortion of lower symmetry was looked for, except any that an order of spins or orbitals brings, so the crystal may be unstable against one.", "The values with spin–orbit coupling rest on a further run, with no atom moved. All the others leave it out. In our tests on four compounds of Pb, formation energies lay 0.12 eV per atom below measured enthalpies on average without the coupling, and 0.03 below with it.", "The hull is built from a list of measured and predicted phases of these elements, in the same method. Most of those were relaxed by a learned potential and then loosely by DFT, which in a few left the potential's cell as it was.", "A label such as Na1 counts that element's sites, in the structure's order.", "Our list of phases has no other structure of this formula, so none was compared.", "Tb is calculated as trivalent, with its 4f electrons held in the core, so their moment and levels are left out. Its PAW file is pslibrary's, regenerated with an added f projector that was set by agreement with VASP.", "Without spin–orbit coupling, the gap in r²SCAN of a compound of Pb, Bi or Po can be far wider than the real one, as it is in PbTe and Bi₂Te₃.", "With spin–orbit coupling a gap in r²SCAN is usually too narrow, so it needn't be nearer the real one than the gap without."], "values": {"formation_energy_eV_per_atom": -1.719, "energy_above_hull_meV_per_atom": 0, "band_gap_eV": 3.03, "gap_is_direct": false, "least_direct_gap_eV": 3.33, "density_g_per_cm3": 4.7, "volume_Å3_per_atom": 23.19, "magnetic_order_without_4f_moments": "none", "formation_energy_with_spin_orbit_eV_per_atom": -1.688, "band_gap_with_spin_orbit_eV": 2.65, "least_direct_gap_with_spin_orbit_eV": 2.7, "dimensions_of_bonding": 3, "is_polar": false, "nearest_neighbours_Å": {"Tb–S": 2.76, "Bi–S": 2.82, "Na–S": 2.89}, "neighbours": {"Na1": "6 S (2 at 2.89 and 4 at 2.94 Å) [NaS₆ octahedron, angles 86 to 94°]", "Na2": "6 S (2 at 2.91, 2 at 2.92 and 2 at 2.94 Å) [NaS₆ octahedron, angles 86 to 95°]", "Tb": "6 S (4 at 2.76 and 2 at 2.77 Å) [TbS₆ octahedron]", "Bi": "6 S at 2.82 Å [BiS₆ octahedron, angles 87 to 93°]", "S1": "2 Tb at 2.77 Å, 1 Bi at 2.82 Å and 3 Na (1 at 2.89 and 2 at 2.91 Å)", "S2": "2 Tb at 2.76 Å, 1 Bi at 2.82 Å and 3 Na (1 at 2.92 and 2 at 2.94 Å)"}, "shortest_distances_of_other_pairs_Å": {"Na–Na": 3.94}, "lowest_mixture_of_other_formulas": [{"formula": "NaTbS2", "space_group": "R-3m", "share_of_atoms": 0.667, "formation_energy_eV_per_atom": -2.138, "structure_is_from": "the Materials Project"}, {"formula": "NaBiS2", "space_group": "R-3m", "share_of_atoms": 0.333, "formation_energy_eV_per_atom": -0.878, "structure_is_from": "the Materials Project"}], "energy_above_that_mixture_meV_per_atom": -1}, "structure": {"cell": {"a": 6.955, "b": 12.046, "c": 7.036, "beta": 109.25}, "sites": [["Na", "2a", 0, 0, 0], ["Na", "4g", 0, 0.3366, 0], ["Tb", "4h", 0, 0.167, 0.5], ["Bi", "2d", 0, 0.5, 0.5], ["S", "4i", 0.2375, 0, 0.7318], ["S", "8j", 0.2472, 0.3301, 0.7318]], "relaxed_in": "r²SCAN", "before_relaxation": {"source": "a calculated one from the Alexandria database", "space_group": "C2/m", "cell": {"a": 6.985, "b": 12.1, "c": 7.101, "beta": 109.16}, "sites": [["Na", "2a", 0, 0, 0], ["Na", "4g", 0, 0.3366, 0], ["Tb", "4h", 0, 0.167, 0.5], ["Bi", "2d", 0, 0.5, 0.5], ["S", "4i", 0.2364, 0, 0.73], ["S", "8j", 0.2469, 0.3299, 0.7301]]}}, "notes_on_the_results": {"notes": ["Through its 6 S, each Na shares edges with 6 Na, 4 Tb and 2 Bi, and corners with 4 Tb and 2 Bi. Through its 6 S, Tb shares edges with 6 Na, 3 Tb and 3 Bi, and corners with 6 Na. Through its 6 S, Bi shares edges with 6 Na and 6 Tb, and corners with 6 Na.", "The formation energy is relative to bcc Na, hcp Tb (with weak ferromagnetic 5d moments in r²SCAN; another order or stacking of that metal may lie slightly lower), rhombohedral Bi and orthorhombic S₈.", "Formation energies here have false steps from one lanthanide to the next. The energy above the hull mostly cancels these steps. These calculations overstate the lanthanides' contraction. In our r²SCAN tests against measured cells, insulators' volumes were typically 2% too large with Pr or Nd and 1 to 2% too small with Dy to Tm, against 0.5% too large with Y, La or Lu.", "No moments survive from a start with parallel spins.", "The band gap is indirect, from a point near k = (0.23, 0.08, 0.25) to the zone-boundary point k = (0, 1, 0). The least direct gap lies at a point near k = (0, 0.85, 0). Here k is in the reciprocal axes of the conventional cell.", "The earlier builds can't add it with PAW files that hold 4f electrons in the core. The two runs' gaps are 2.64 eV with the coupling and 3.03 eV without it, and the gap that is given adds that change to the ground state's own."]}, "run_times": {"relaxation_and_ground_state": ["The learned potential PET-OMat, first guess at the structure, which DFT may not use (12 atoms): 11 s on 4 vCPUs (AMD EPYC).", "Our DFT code, r²SCAN single point, 2 runs (12 atoms): 17 s (36 k-points, spin-polarised) and 20 s (135 k-points) on 4 vCPUs (Intel Xeon).", "Our DFT code, r²SCAN relaxation (12 atoms, 36 k-points, 5 steps): 37 s on 4 vCPUs (Intel Xeon).", "Our DFT code, r²SCAN single point with band energies (12 atoms, 36 k-points, bands at 66 k-points): 9 s on 16 vCPUs (Intel Xeon).", "Our DFT code, r²SCAN single point with band energies, 2 runs (12 atoms, 36 k-points): 36 s (bands at 21 k-points) and 41 s (bands at 23 k-points) on 4 vCPUs (Intel Xeon).", "Our DFT code, r²SCAN single point with band energies (12 atoms, 3×3×3 k-mesh, bands at 13 k-points): 10 s on 4 vCPUs (Intel Xeon).", "Our DFT code, r²SCAN+SOC single point with band energies (12 atoms, 3×3×3 k-mesh, bands at 13 k-points, with a search for the band edges over many further k-points): 85 s on 4 vCPUs (Intel Xeon).", "Together these used 20 vCPU-minutes."]}}